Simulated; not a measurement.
{"formula": "BaCeS3", "space_group": "Pnma", "property": "band gap under pressure", "method": {"name": "r²SCAN+rVV10, from cells of slightly less and more volume with the shape and atoms relaxed, at 0 K", "program": "dft", "known_error": "In our tests of r²SCAN on nine mostly stiff crystals without moments, the gap's dE/d ln V was on average 1.0 eV from the measured one and its dE/dP 7 meV per GPa, though a soft crystal's error per GPa can be many times that."}, "notes": ["The remaining notes are on the crystal's structure and ground state.", "r²SCAN leaves the 4f electron of trivalent Ce at the Fermi level, which can make an insulator a metal. A partly filled 4f shell has several states in r²SCAN, and a calculation can end in one that is up to 0.1 eV per atom above the lowest.", "The gap in r²SCAN+rVV10 is typically 20 to 30% too narrow, by our tests."], "caution": "The crystal's structure or ground state is in some doubt; see the notes after the results.", "structure": {"cell": {"a": 7.536, "b": 10.393, "c": 7.211}, "sites": [["Ba", "4c", 0.065, 0.25, 0.4813], ["Ce", "4a", 0, 0, 0], ["S", "4c", 0.4764, 0.25, 0.5922], ["S", "8d", 0.2012, 0.5484, 0.6989]], "relaxed_in": "r²SCAN+rVV10", "starting_structure": "a calculated one from the Alexandria database"}, "values": {"gap_slope_with_pressure_meV_per_GPa": 34.1, "gap_slope_with_log_volume_eV": -2.03, "least_direct_gap_slope_with_log_volume_eV": -2.06, "hydrostatic_bulk_modulus_GPa": 59.5}, "ground_state": {"method": "r²SCAN+rVV10", "program": "dft", "energy_above_hull_meV_per_atom": 19, "band_gap_eV": 1.37, "magnetic_order": "none"}, "notes_on_the_results": {"notes": ["With 2% less and more volume (steps of 0.02 in ln V), and the shape and atoms relaxed, the pressure changes by +1.23 and −1.14 GPa, which is a bulk modulus of 59.5 GPa. Each 1% of volume changes a by 0.28%, b by 0.31% and c by 0.42%.", "The r²SCAN+rVV10 gap changes by +40 meV when squeezed and by −41 meV when stretched, so dE/d ln V is −2.03 eV and dE/dP is 34.1 meV per GPa.", "The least direct gap changes by +41 meV when squeezed and by −42 meV when stretched, so its dE/d ln V is −2.06 eV and its dE/dP is 34.6 meV per GPa.", "The remaining notes are on the crystal's structure and ground state.", "Its Ce comes out tetravalent, with no moment, which is doubtful in a compound without N, O, F or Cl: in our tests Ce was trivalent in all 30 such compounds that had a gap and a measured structure, though most of their formulas ask for that. So the real crystal, if it exists, may have moments on Ce, and then a narrower gap or none, whatever the method's usual error."]}, "run_times": {"this_property": ["r²SCAN+rVV10 relaxation in a fixed cell, 6 runs (20 atoms, 72 k-points): from 9 s (2 steps) to 14 s (4 steps) on 16 vCPUs (AMD EPYC), summing to 71 s.", "r²SCAN+rVV10 single point with band energies, 3 runs (20 atoms, 24 k-points, bands at 35 k-points): 10 to 16 s each on 16 vCPUs, summing to 37 s.", "Together these used 29 vCPU-minutes."]}}